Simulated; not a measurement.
{"material": "Sr(001) on Ta₂Si(112) (CuAl₂ structure)", "family": "metal films on silicides and a germanide", "design": {"metal": "Sr(001)", "substrate": "Ta2Si(112)"}, "interface": "Sr(001) on Ta₂Si(112) (CuAl₂ structure)", "metal_structure": "fcc", "model": "A clean film on a clean face, at 0 K. It is strained to a common cell with at least six of its atoms to a layer, and never to a smaller one or a multiple of that, even where the two lattices match, so it usually meets the face at many different sites. The work of adhesion is the work to part them, or twice the metal's surface energy if that is less. The contact angle follows from it by the Young–Dupré equation.", "method": "r²SCAN+rVV10 with PAW at 450 eV, in the DFT code. The learned potential PET-MAD searched for the face's reconstruction and the film's placing, and DFT relaxed the lowest that it found, with the ceramic's lower half held and the film's outer layers rigid. There is no dipole correction. Each material's crystal and surface energy, and an insulator's band edges, were calculated once beforehand, and aren't among this design's timed runs.", "check_against_measurements": {"summary": "No measurement of wetting was found for these crystals, so the values are unchecked. On insulating oxides and halides, the same method's changes were 0.73 J/m² off, against 0.84 for predicting none.", "properties": {}}, "caution": "Some of these results are doubtful; see the notes after them.", "work_of_adhesion_J_per_m2": 0.84, "work_to_part_J_per_m2": 1.85, "work_to_part_before_sides_relax_J_per_m2": 2.13, "work_to_part_by_PET_MAD_J_per_m2": 1.67, "given_back_as_sides_relax_J_per_m2": {"film": 0.21, "ceramic": 0.07}, "contact_angle_degrees": 0, "metal_surface_energy_J_per_m2": 0.42, "ceramic_surface_energy_mean_of_both_faces_J_per_m2": 2.95, "first_layer_above_highest_ceramic_atom_angstrom": 2.14, "first_layer_to_nearest_ceramic_atom": {"Sr–Ta": {"least_angstrom": 3.26, "mean_angstrom": 3.4, "film_atoms": 7, "film_atoms_near_the_least": 7, "near_means_within_angstrom": 0.35}, "Sr–Si": {"least_angstrom": 2.97, "mean_angstrom": 3.24, "film_atoms": 7, "film_atoms_near_the_least": 4, "near_means_within_angstrom": 0.35}}, "in_the_top_angstrom_of_a_cell_of_the_bare_face": "4 Ta and 2 Si", "area_angstrom2": 131.3, "film_principal_strains": [0.0523, -0.0314], "angle_as_laid_between_film_shortest_in_plane_bond_and_face_shortest_repeat_degrees": 34.7, "k_mesh": [3, 2, 1], "crystals": ["Ta₂Si is indexed in I4/mcm, with a = 6.153 Å, c = 5.041 Å, as DFT relaxed it. It started from the Materials Project's entry mp-2783, which PET-MAD relaxed first."], "structure_relaxed_by_PET_MAD": {"cell_angstrom": [[-8.702, 5.028, 0.0], [-8.702, -10.056, 0.0], [0.0, 0.0, 29.899]], "elements": ["Ta", "Ta", "Ta", "Ta", "Ta", "Ta", "Ta", "Ta", "Ta", "Si", "Si", "Si", "Si", "Si", "Si", "Ta", "Ta", "Ta", "Ta", "Ta", "Ta", "Si", "Si", "Si", "Ta", "Ta", "Ta", "Ta", "Ta", "Ta", "Si", "Si", "Si", "Ta", "Ta", "Ta", "Ta", "Ta", "Ta", "Ta", "Ta", "Ta", "Si", "Si", "Si", "Si", "Si", "Si", "Ta", "Ta", "Ta", "Ta", "Ta", "Ta", "Ta", "Ta", "Ta", "Si", "Si", "Si", "Ta", "Ta", "Ta", "Ta", "Ta", "Ta", "Si", "Si", "Si", "Ta", "Ta", "Ta", "Sr", "Sr", "Sr", "Sr", "Sr", "Sr", "Sr", "Sr", "Sr", "Sr", "Sr", "Sr", "Sr", "Sr", "Sr", "Sr", "Sr", "Sr", "Sr", "Sr", "Sr", "Sr", "Sr", "Sr", "Sr", "Sr", "Sr", "Sr"], "positions_angstrom": [[-15.227, -4.421, 5.5], [-6.525, 0.607, 5.5], [-6.525, -4.421, 5.5], [-9.463, -0.516, 5.949], [-9.463, -5.545, 5.949], [-0.762, -0.516, 5.949], [-12.288, -0.515, 5.953], [-12.288, -5.543, 5.953], [-3.586, -0.515, 5.953], [-13.018, -3.073, 5.599], [-4.317, 1.955, 5.599], [-4.317, -3.073, 5.599], [-8.735, -3.074, 5.601], [-8.735, -8.103, 5.601], [-8.735, 1.954, 5.601], [-6.526, -6.91, 6.502], [-6.526, 3.147, 6.502], [-6.526, -1.881, 6.502], [-10.878, -3.156, 7.152], [-10.878, -8.184, 7.152], [-10.878, 1.872, 7.152], [-8.704, -1.888, 7.974], [-8.704, -6.916, 7.974], [-8.704, 3.14, 7.974], [-13.798, -4.37, 7.954], [-5.096, 0.658, 7.954], [-5.096, -4.37, 7.954], [-16.659, -4.37, 7.955], [-7.957, 0.658, 7.955], [-7.957, -4.37, 7.955], [-13.05, -1.888, 7.974], [-13.05, -6.916, 7.974], [-4.348, -1.888, 7.974], [-10.877, -0.586, 8.684], [-10.877, -5.614, 8.684], [-2.175, -0.586, 8.684], [-6.523, -6.992, 9.468], [-6.527, 3.074, 9.467], [-6.526, -1.966, 9.466], [-9.48, -3.165, 10.155], [-9.481, -8.195, 10.145], [-9.48, 1.855, 10.133], [-13.077, -0.613, 10.135], [-13.078, -5.642, 10.135], [-4.378, -0.628, 10.122], [-8.679, -0.624, 10.131], [-8.675, -5.654, 10.15], [-8.674, 4.408, 10.129], [-12.28, -3.159, 10.168], [-3.569, 1.858, 10.135], [-3.582, -3.175, 10.153], [-15.227, -4.362, 11.003], [-6.511, 0.68, 10.952], [-6.526, -4.35, 10.998], [-10.878, -0.679, 11.579], [-10.89, -5.701, 11.553], [-2.177, -0.732, 11.52], [-8.718, -4.479, 12.494], [-8.771, -9.522, 12.443], [-8.666, 0.57, 12.431], [-13.885, -1.994, 12.164], [-13.758, -6.989, 12.231], [-5.073, -1.99, 12.226], [-8.031, -7.016, 12.287], [-7.965, 3.052, 12.227], [-7.966, -1.965, 12.23], [-13.032, -4.439, 12.585], [-4.314, 0.538, 12.426], [-4.368, -4.512, 12.559], [-10.844, -3.08, 12.739], [-10.892, -8.133, 12.694], [-10.883, 1.872, 12.696], [-11.144, 4.231, 14.897], [-15.358, 1.227, 14.735], [-19.55, -0.64, 14.944], [-23.667, -3.965, 14.647], [-18.434, 4.658, 15.106], [-13.019, -2.001, 15.272], [-15.478, -4.773, 14.616], [-8.624, 2.801, 18.202], [-12.406, 0.762, 18.328], [-16.167, -1.55, 18.201], [-19.953, -3.596, 18.339], [-14.918, 4.188, 18.315], [-18.642, 2.059, 18.323], [-22.325, -0.068, 18.384], [-11.801, 3.536, 21.366], [-15.53, 1.381, 21.366], [-19.259, -0.774, 21.366], [-22.989, -2.928, 21.366], [-18.016, 4.973, 21.366], [-13.044, -2.21, 21.366], [-16.773, -4.365, 21.366], [-8.693, 2.818, 24.399], [-12.422, 0.663, 24.399], [-16.152, -1.492, 24.399], [-19.881, -3.647, 24.399], [-14.908, 4.255, 24.399], [-18.638, 2.1, 24.399], [-22.367, -0.055, 24.399]]}, "structure_relaxed_by_DFT": {"cell_angstrom": [[-8.702, 5.028, 0.0], [-8.702, -10.056, 0.0], [0.0, 0.0, 29.899]], "elements": ["Ta", "Ta", "Ta", "Ta", "Ta", "Ta", "Ta", "Ta", "Ta", "Si", "Si", "Si", "Si", "Si", "Si", "Ta", "Ta", "Ta", "Ta", "Ta", "Ta", "Si", "Si", "Si", "Ta", "Ta", "Ta", "Ta", "Ta", "Ta", "Si", "Si", "Si", "Ta", "Ta", "Ta", "Ta", "Ta", "Ta", "Ta", "Ta", "Ta", "Si", "Si", "Si", "Si", "Si", "Si", "Ta", "Ta", "Ta", "Ta", "Ta", "Ta", "Ta", "Ta", "Ta", "Si", "Si", "Si", "Ta", "Ta", "Ta", "Ta", "Ta", "Ta", "Si", "Si", "Si", "Ta", "Ta", "Ta", "Sr", "Sr", "Sr", "Sr", "Sr", "Sr", "Sr", "Sr", "Sr", "Sr", "Sr", "Sr", "Sr", "Sr", "Sr", "Sr", "Sr", "Sr", "Sr", "Sr", "Sr", "Sr", "Sr", "Sr", "Sr", "Sr", "Sr", "Sr"], "positions_angstrom": [[-15.227, -4.421, 5.5], [-6.525, 0.607, 5.5], [-6.525, -4.421, 5.5], [-9.463, -0.516, 5.949], [-9.463, -5.545, 5.949], [-0.762, -0.516, 5.949], [-12.288, -0.515, 5.953], [-12.288, -5.543, 5.953], [-3.586, -0.515, 5.953], [-13.018, -3.073, 5.599], [-4.317, 1.955, 5.599], [-4.317, -3.073, 5.599], [-8.735, -3.074, 5.601], [-8.735, -8.103, 5.601], [-8.735, 1.954, 5.601], [-6.526, -6.91, 6.502], [-6.526, 3.147, 6.502], [-6.526, -1.881, 6.502], [-10.878, -3.156, 7.152], [-10.878, -8.184, 7.152], [-10.878, 1.872, 7.152], [-8.704, -1.888, 7.974], [-8.704, -6.916, 7.974], [-8.704, 3.14, 7.974], [-13.798, -4.37, 7.954], [-5.096, 0.658, 7.954], [-5.096, -4.37, 7.954], [-16.659, -4.37, 7.955], [-7.957, 0.658, 7.955], [-7.957, -4.37, 7.955], [-13.05, -1.888, 7.974], [-13.05, -6.916, 7.974], [-4.348, -1.888, 7.974], [-10.877, -0.586, 8.684], [-10.877, -5.614, 8.684], [-2.175, -0.586, 8.684], [-6.523, -6.963, 9.475], [-6.528, 3.099, 9.465], [-6.529, -1.938, 9.468], [-9.458, -3.167, 10.149], [-9.451, -8.192, 10.139], [-9.459, 1.863, 10.143], [-13.063, -0.608, 10.148], [-13.068, -5.639, 10.151], [-4.37, -0.619, 10.144], [-8.691, -0.618, 10.155], [-8.68, -5.656, 10.176], [-8.686, 4.412, 10.145], [-12.296, -3.158, 10.166], [-3.587, 1.865, 10.134], [-3.605, -3.164, 10.157], [-15.223, -4.368, 10.964], [-6.515, 0.676, 10.918], [-6.519, -4.353, 10.952], [-10.88, -0.653, 11.618], [-10.888, -5.675, 11.576], [-2.186, -0.688, 11.552], [-8.702, -4.44, 12.464], [-8.757, -9.491, 12.423], [-8.658, 0.595, 12.428], [-13.932, -1.959, 12.152], [-13.78, -6.949, 12.248], [-5.081, -1.95, 12.248], [-8.047, -6.99, 12.347], [-7.95, 3.078, 12.233], [-7.948, -1.939, 12.244], [-13.043, -4.398, 12.556], [-4.332, 0.586, 12.421], [-4.373, -4.466, 12.515], [-10.838, -3.048, 12.756], [-10.885, -8.088, 12.699], [-10.873, 1.911, 12.722], [-11.117, 4.379, 14.886], [-15.349, 1.173, 14.753], [-19.504, -0.556, 14.96], [-23.716, -3.939, 14.655], [-18.402, 4.534, 15.076], [-13.054, -1.947, 15.296], [-15.505, -4.679, 14.655], [-8.634, 2.798, 18.133], [-12.397, 0.8, 18.26], [-16.185, -1.562, 18.129], [-19.944, -3.571, 18.3], [-14.932, 4.174, 18.264], [-18.656, 2.043, 18.287], [-22.321, -0.075, 18.357], [-11.801, 3.535, 21.314], [-15.53, 1.38, 21.314], [-19.26, -0.775, 21.314], [-22.989, -2.93, 21.314], [-18.016, 4.971, 21.314], [-13.044, -2.212, 21.314], [-16.773, -4.366, 21.314], [-8.693, 2.816, 24.347], [-12.422, 0.662, 24.347], [-16.152, -1.493, 24.347], [-19.881, -3.648, 24.347], [-14.909, 4.253, 24.347], [-18.638, 2.098, 24.347], [-22.367, -0.057, 24.347]]}, "work_of_adhesion_is_capped": "The calculated work to part is larger than the metal's own work of cohesion, so the work of adhesion is the latter. The work to part is the interface's, and a margin of under about 0.1 J/m² doesn't settle which would break first.", "notes_on_the_results": {"warnings": ["The first layer's atoms have moved sideways against one another by 0.8 Å in rms, so that layer has turned or rearranged under the rest of the film, and the results are for that structure. In PET-MAD this placing takes 1.67 J/m² to part, against a median of 1.67 for all 16."]}, "run_times": ["search of a film's placings with PET-MAD (100 atoms): 159 s on 16 vCPUs (AMD EPYC).", "r²SCAN+rVV10 relaxation of a slab, 5 runs (28 to 100 atoms): 27 to 494 s each on 16 vCPUs (AMD EPYC, Intel Xeon)."]}